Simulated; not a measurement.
{"formula": "Li2GdScF8", "space_group": "I-4", "property": "refractive index and optical absorption", "method": {"name": "r²SCAN by independent particles, moved to HSE06's gap, without excitons, local fields, phonons or spin–orbit coupling", "program": "dft", "known_error": "We have no test on magnets, and in our tests on 54 other crystals with direct gaps over 1.2 eV, it missed the refractive index measured below the gap by 3% on average."}, "notes": ["In a magnet one shift for all transitions is crude, and those within an ion's own shell, which colour many such crystals, are missing. r²SCAN misplaces the f levels of Gd, so the transitions from or to them are unreliable.", "The onsets rest on HSE06's gap, which is too narrow in such halides, and leave out excitons, which lower a real edge and so take back part of that error. In our tests on five, that gap lay from 1.5 eV under the measured edge of absorption to 0.3 above it.", "Coordinates of k are in the reciprocal axes of the conventional cell.", "The remaining notes are on the crystal's structure and ground state.", "The gap of a halide in r²SCAN is typically 25 to 35% too narrow, by our tests.", "r²SCAN can choose the wrong magnetic order, or give one to a crystal that really has none."], "caution": "The crystal's structure or ground state is in some doubt; see the notes after the results.", "values": {"refractive_index_at_long_wavelengths": 1.51, "electronic_permittivity": 2.27, "refractive_index_at_589_nm": 1.51, "refractive_index_at_589_nm_by_polarisation": {"across c": 1.51, "along c": 1.52}, "birefringence_at_long_wavelengths": 0.011, "birefringence_at_589_nm": 0.011, "abbe_number": 95, "onset_of_direct_absorption_at_1_per_μm_eV": 9.06, "onset_above_band_gap_eV": 0.23, "onset_of_direct_absorption_at_10_per_μm_eV": 9.2, "direct_absorption_at_589_nm_per_μm": 0, "efficiency_of_an_ideal_solar_cell_0.5_μm_thick_by_direct_absorption_percent": 0.0}, "structure": {"cell": {"a": 5.097, "c": 10.493}, "sites": [["Li", "2a", 0, 0, 0], ["Li", "2c", 0, 0.5, 0.25], ["Gd", "2b", 0, 0, 0.5], ["Sc", "2d", 0, 0.5, 0.75], ["F", "8g", 0.1528, 0.2844, 0.9146], ["F", "8g", 0.182, 0.7854, 0.3237]], "relaxed_in": "r²SCAN", "starting_structure": "a calculated one from the Alexandria database"}, "ground_state": {"method": "r²SCAN", "program": "dft", "energy_above_hull_meV_per_atom": 8, "magnetic_order": "ferromagnetic", "kind_of_order_is_decided_in_this_method": false}, "notes_on_the_results": {"notes": ["Every transition is moved up by 2.17 eV, which makes the least direct gap 8.88 eV, as in HSE06. The band gap in HSE06 is 8.83 eV, and without a phonon or the flip of a spin nothing is absorbed between the two.", "The transition across r²SCAN's least direct gap, at a point near k = (0.25, 0.29, 1), is forbidden or nearly so: its Kane energy 2|p|²/m is under 0.01 eV. The first transition at that point whose mean Kane energy is 1 eV or more lies 1.91 eV higher.", "The polarisations' onsets lie close together: their spread, from where one reaches 1 per μm to where all do, is 0.01 eV.", "Up to 16 eV, the mean ε₂, smoothed by 0.1 eV, has peaks of 2.7 at 11.4 eV, 2.9 at 12.7 eV and 2.1 at 14.1 eV.", "The remaining notes are on the crystal's structure and ground state.", "The magnetic order is undecided, since the lowest states are too close to rank with confidence.", "The gap depends on the order: in r²SCAN and on the same k-points, another state, with opposed spins and no net moment, has a gap that is 0.06 eV wider."]}, "run_times": {"this_property": ["HSE06 single point with band energies (12 atoms, 4×4×4 k-mesh, bands at 3 k-points, spin-polarised): 36 s on 16 vCPUs (Intel Xeon).", "r²SCAN single point with independent-particle optics (12 atoms, 288 k-points, 144-point k-mesh for the optics, 103 bands, k·p interpolation between the k-points, spin-polarised): 2.1 min on 4 vCPUs (Intel Xeon).", "r²SCAN single point with independent-particle optics (12 atoms, 288 k-points, 1 k-point for the optics, 42 empty bands, spin-polarised): 2.7 min on 4 vCPUs (Intel Xeon).", "Together these used 29 vCPU-minutes."]}}